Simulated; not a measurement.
{"formula": "Mn2PaNbO8", "space_group": "P1", "property": "magnetic ground state among collinear orders", "method": {"name": "r²SCAN+U (U = 1.7 eV on Mn)", "program": "dft", "known_error": "On oxides and halides with a U in our tests, it told rightly whether a magnet has a net moment or is an antiferromagnet in 158 of 184, missed measured ordered moments by 0.3 μB on average, and gave an order to 10 of 11 that really have none."}, "notes": ["The moments are spins alone, and a site's is that within a sphere whose radius is about 0.4 of its atom's shortest bond.", "A label such as Mn2 counts that element's sites, in the structure's order.", "The values with spin–orbit coupling rest on a further run, with no atom moved and the spins started along c. All the others leave it out.", "Few compounds of Pa have been made, so a missing competing phase is likelier than usual.", "In our tests on oxides, the gap in r²SCAN with a U missed measured ones by 0.5 eV on average, and was about as often too wide as too narrow.", "With a U, an order of the d orbitals can distort a crystal far more than it really does."], "caution": "Some of these results are doubtful; see the notes after them.", "structure": {"cell": {"a": 5.001, "b": 5.184, "c": 6.159, "alpha": 110.52, "beta": 111.62, "gamma": 96.22}, "sites": [["Mn", "1a", 0, 0, 0], ["Mn", "1a", 0.2813, 0.8443, 0.5889], ["Pa", "1a", 0.7616, 0.2842, 0.5403], ["Nb", "1a", 0.5731, 0.5795, 0.0835], ["O", "1a", 0.0339, 0.0229, 0.7205], ["O", "1a", 0.1845, 0.5872, 0.8661], ["O", "1a", 0.3885, 0.2852, 0.2073], ["O", "1a", 0.4656, 0.8355, 0.3567], ["O", "1a", 0.5925, 0.2025, 0.829], ["O", "1a", 0.6447, 0.6694, 0.7885], ["O", "1a", 0.8899, 0.9566, 0.2528], ["O", "1a", 0.9407, 0.5205, 0.3534]], "relaxed_in": "r²SCAN+U (U = 1.7 eV on Mn)", "starting_structure": "a calculated one from the Alexandria database"}, "values": {"magnetic_order": "antiferromagnetic", "kind_of_order_is_decided_in_this_method": true, "net_moment_μB_per_formula_unit": 0.0, "site_moments_μB": {"Mn2": [3.29, -3.29], "Mn1": [3.25, -3.25], "O5": [0.04, -0.04], "O2": [0.04, -0.04], "O6": [0.05, -0.05]}, "with_spin_orbit": {"sizes_of_spin_moments_μB": {"Mn": 3.27}}, "without_it_on_the_same_k_points": {"sizes_of_spin_moments_μB": {"Mn": 3.27}}, "list_of_orders": [{"order": "the ground state's order (spins opposed in none of the Mn1–Mn2 pairs at 3.24 Å, all at 3.35 Å, all at 3.78 Å and all at 4.25 Å)", "energy_meV_per_magnetic_atom": -4.7}, {"order": "spins opposed in none of the Mn1–Mn2 pairs at 3.24 Å, all at 3.35 Å, all at 3.78 Å and none at 4.25 Å", "energy_meV_per_magnetic_atom": -3.5}, {"order": "spins opposed in none of the Mn1–Mn2 pairs at 3.24 Å, all at 3.35 Å, none at 3.78 Å and all at 4.25 Å", "energy_meV_per_magnetic_atom": -0.7}, {"order": "parallel spins", "energy_meV_per_magnetic_atom": 0}, {"order": "spins opposed in all of the Mn1–Mn2 pairs at 3.24 Å, all at 3.35 Å, all at 3.78 Å and all at 4.25 Å", "energy_meV_per_magnetic_atom": 6.3}]}, "ground_state": {"method": "r²SCAN+U", "program": "dft", "energy_above_hull_meV_per_atom": 68}, "notes_on_the_results": {"notes": ["By their coarse meshes of k-points, the list's energies can be several meV off.", "The crystal's relaxation moved far from the starting structure.", "The crystal's relaxation began in space group I-4m2 with 12 atoms in the primitive cell, and didn't keep that symmetry.", "Spins are parallel out to 3.24 Å, and opposed in all of the Mn1–Mn2 pairs at 3.35 Å and in all at 3.78 Å. The spins form alternating (101) layers, 2.8 Å apart. In the usual tetragonal axes of the undistorted crystal, they are (211) layers.", "This is the lowest state found from 27 collinear starts. The list's distances and energies, per Mn, are from rougher runs with fewer k-points, on one structure close to the final one. With the two compared states relaxed and with the full k-points, this state lies 4.5 meV per Mn below parallel spins. The list leaves out further states.", "The electrons with a U may settle in several states, and this is the lowest that a search found in this cell. The orbitals with a U have less symmetry than the starting structure, and the atoms were free to follow."]}}